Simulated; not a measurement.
{"series": "Hf adatoms on metals' bcc (110) faces", "what_changes": "the substrate's metal", "about": "These values are gathered from the members' own records, and the series may have further members that aren't given here. A pair of members is compared in the methods that have both. The methods disagree on it if two put it in opposite orders, each by more than any stated margin, and it's otherwise too close to tell if one is within that margin. Signs are counted likewise. A percentage is null where the mean size is within the margin. Agreement between methods doesn't show that they're right.", "quantities": [{"quantity": "barrier for hopping, in the easiest direction, in eV", "methods_and_checks": ["Plane-wave PAW in the DFT code. Sites and paths were searched on a learned potential that was corrected to each member's first method, and were converged in every semilocal one, while any hybrid's values are single points. A barrier for hopping is the highest saddle on the lowest route that was found from the adatom's lowest site to a copy of it, less that site's energy. On flat faces, mostly of metals, r²SCAN+rVV10's barriers have a median error of 26% against 87 measurements, which misses our mark of 20%."], "members": [{"member": "V(110)", "note": "Its own record lists a doubt.", "PBEsol": 0.093, "r²SCAN+rVV10": 0.211, "RPBE": 0.109}, {"member": "Fe(110)", "RPBE": 0.185, "r²SCAN+rVV10": 0.243}, {"member": "Nb(110)", "r²SCAN+rVV10": 0.263, "PBEsol": 0.263, "RPBE": 0.253}, {"member": "Mo(110)", "r²SCAN+rVV10": 0.357, "PBEsol": 0.356, "RPBE": 0.334}, {"member": "Ta(110)", "r²SCAN+rVV10": 0.366, "PBEsol": 0.369, "RPBE": 0.368}, {"member": "W(110)", "r²SCAN+rVV10": 0.528, "PBEsol": 0.529, "RPBE": 0.494}], "agreement": {"margin": 0.02, "RPBE against r²SCAN+rVV10": {"on_each_member's_sign": {"agree": 6, "disagree": 0}, "on_each_pair's_order": {"agree": 13, "disagree": 0, "too_close_to_tell": 2}, "mean_difference": -0.0375, "mean_absolute_difference_as_percent_of_the_mean_size": 11.6, "mean_absolute_difference_in_changes_between_members_as_percent_of_their_mean_size": 33.0}, "PBEsol against r²SCAN+rVV10": {"on_each_member's_sign": {"agree": 5, "disagree": 0}, "on_each_pair's_order": {"agree": 9, "disagree": 0, "too_close_to_tell": 1}, "mean_difference": -0.023, "mean_absolute_difference_as_percent_of_the_mean_size": 7.1, "mean_absolute_difference_in_changes_between_members_as_percent_of_their_mean_size": 33.1}}}, {"quantity": "adsorption energy, in eV", "methods_and_checks": ["Plane-wave PAW in the DFT code. Sites and paths were searched on a learned potential that was corrected to each member's first method, and were converged in every semilocal one, while any hybrid's values are single points. An adsorption energy is from the clean slab and the free atom, and is negative where the atom binds. Against 26 measured adsorption energies of metal atoms, nearly all on metals, r²SCAN+rVV10's median error is 26% (0.53 eV; always guessing the measured median gives 15%), and it binds too strongly in 21. That misses our mark of 10%."], "members": [{"member": "V(110)", "note": "Its own record lists a doubt.", "PBEsol": -6.364, "r²SCAN+rVV10": -5.768, "RPBE": -5.25}, {"member": "Fe(110)", "RPBE": -5.968, "r²SCAN+rVV10": -6.599}, {"member": "Nb(110)", "r²SCAN+rVV10": -5.622, "PBEsol": -6.028, "RPBE": -4.959}, {"member": "Mo(110)", "r²SCAN+rVV10": -6.282, "PBEsol": -6.692, "RPBE": -5.541}, {"member": "Ta(110)", "r²SCAN+rVV10": -6.086, "PBEsol": -6.441, "RPBE": -5.363}, {"member": "W(110)", "r²SCAN+rVV10": -6.66, "PBEsol": -6.997, "RPBE": -5.883}], "agreement": {"margin": 0.02, "all methods": {"on_each_member's_sign": {"agree": 6, "disagree": 0}, "on_each_pair's_order": {"agree": 14, "disagree": 1}}, "RPBE against r²SCAN+rVV10": {"on_each_member's_sign": {"agree": 6, "disagree": 0}, "on_each_pair's_order": {"agree": 14, "disagree": 1}, "mean_difference": 0.675, "mean_absolute_difference_as_percent_of_the_mean_size": 10.9, "mean_absolute_difference_in_changes_between_members_as_percent_of_their_mean_size": 21.4}, "PBEsol against r²SCAN+rVV10": {"on_each_member's_sign": {"agree": 5, "disagree": 0}, "on_each_pair's_order": {"agree": 10, "disagree": 0}, "mean_difference": -0.421, "mean_absolute_difference_as_percent_of_the_mean_size": 6.9, "mean_absolute_difference_in_changes_between_members_as_percent_of_their_mean_size": 22.1}}}]}